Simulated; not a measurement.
{"formula": "BaSr2PdO5", "space_group": "Immm", "property": "relaxed structure and formation energy", "method": {"name": "r²SCAN", "program": "dft", "known_error": "On oxides and halides in our tests, it missed measured formation enthalpies by 0.07 eV per atom and volumes by 1% on average. Its competing phases and elements may have used any of our builds. Put on one zero, their energies agreed within 0.13 meV per atom in nine of ten, but about one magnetic run in fifty ended in another state."}, "notes": ["A learned potential took the relaxation's first steps, and DFT finished it. No distortion of lower symmetry was looked for, except any that an order of spins or orbitals brings, so the crystal may be unstable against one.", "The hull is built from a list of measured and predicted phases of these elements, in the same method. Most of those were relaxed by a learned potential and then loosely by DFT, which in a few left the potential's cell as it was.", "In our tests the cohesive energies of 22 transition metals missed by 0.4 eV per atom on average, and a compound carries its elements' errors in proportion.", "A label such as O1 counts that element's sites, in the structure's order.", "Our list of phases has no other structure of this formula, so none was compared."], "caution": "Some of these results are doubtful; see the notes after them.", "values": {"formation_energy_eV_per_atom": -2.25, "energy_above_hull_meV_per_atom": 28, "cohesive_energy_eV_per_atom": 4.91, "band_gap_eV": 0.0, "states_at_fermi_level_per_eV_per_atom": 0.12, "unenhanced_sommerfeld_coefficient_mJ_per_K2_per_mol_of_atoms": 0.27, "density_g_per_cm3": 6.03, "volume_Å3_per_atom": 15.26, "magnetic_order": "none", "dimensions_of_bonding": 3, "is_polar": false, "nearest_neighbours_Å": {"Pd–O": 1.97, "Sr–O": 2.46, "Ba–O": 2.93}, "neighbours": {"Ba": "10 O (8 at 2.93 and 2 at 2.97 Å)", "Sr": "7 O (3 at 2.46 and 4 at 2.61 Å)", "Pd": "6 O (2 at 1.97 and 4 at 2.05 Å) [PdO₆ octahedron, angles 86 to 94°]", "O1": "2 Pd at 1.97 Å (180° apart), 2 Sr at 2.46 Å and 2 Ba at 2.97 Å", "O2": "1 Pd at 2.05 Å, 3 Sr (1 at 2.46 and 2 at 2.61 Å) and 2 Ba at 2.93 Å"}, "shortest_distances_of_other_pairs_Å": {"Sr–Pd": 3.16, "Ba–Pd": 3.57, "Sr–Sr": 3.69, "Ba–Sr": 3.86, "Ba–Ba": 3.95, "Pd–Pd": 3.95}, "lowest_mixture_of_other_formulas": [{"formula": "Sr4PdO6", "space_group": "R-3c", "share_of_atoms": 0.611, "formation_energy_eV_per_atom": -2.442, "structure_is_from": "the Materials Project"}, {"formula": "Ba5Pd2O9", "space_group": "P321", "share_of_atoms": 0.296, "formation_energy_eV_per_atom": -2.133, "structure_is_by_analogy": true}, {"formula": "BaPdO3", "space_group": "P6_3cm", "share_of_atoms": 0.093, "formation_energy_eV_per_atom": -1.664, "structure_is_by_analogy": true}], "energy_above_that_mixture_meV_per_atom": 28}, "structure": {"cell": {"a": 3.949, "b": 5.943, "c": 11.705}, "sites": [["Ba", "2a", 0, 0, 0], ["Sr", "4j", 0.5, 0, 0.2895], ["Pd", "2c", 0.5, 0.5, 0], ["O", "2d", 0.5, 0, 0.5], ["O", "8l", 0, 0.2356, 0.3726]], "relaxed_in": "r²SCAN", "before_relaxation": {"source": "a calculated one, made by putting other elements into a structure from the Materials Project or the Crystallography Open Database and relaxing it with the learned potential PET-OMat", "space_group": "Immm", "cell": {"a": 4, "b": 6.002, "c": 11.824}, "sites": [["Ba", "2a", 0, 0, 0], ["Sr", "4j", 0.5, 0, 0.29], ["Pd", "2c", 0.5, 0.5, 0], ["O", "2d", 0.5, 0, 0.5], ["O", "8l", 0, 0.2359, 0.3719]]}}, "notes_on_the_results": {"notes": ["The states at the Fermi level are averaged over about 0.1 eV. Its bands overlap so little that this average may be what gives it most of them, so they and the Sommerfeld coefficient are only rough.", "Through its 10 O, Ba shares faces with 2 Ba, 4 Sr and 4 Pd, edges with 4 Sr, and corners with 2 Ba and 8 Sr. Through its 7 O, Sr shares faces with 2 Ba and 2 Pd, edges with 2 Ba and 6 Sr, and corners with 4 Ba, 1 Sr and 2 Pd. Through its 6 O, Pd shares faces with 4 Ba and 4 Sr, and corners with 4 Sr and 2 Pd (Pd–O–Pd 180°).", "The formation energy is relative to bcc Ba, fcc Sr (ferromagnetic in r²SCAN, unlike the real metal; the moments lower that metal by about 8 meV per Sr atom), fcc Pd (ferromagnetic in r²SCAN, unlike the real metal; the moments lower that metal by about 10 meV per Pd atom) and O₂ molecules.", "No lower state came from starting with parallel or opposed spins.", "It has no gap, as the valence and conduction bands overlap, by at least 0.08 eV.", "Its bands, in r²SCAN, touch or overlap only slightly, and that functional can close a real gap."]}, "run_times": {"relaxation_and_ground_state": ["The learned potential PET-MAD, first guess at the structure, which DFT may not use (9 atoms): 19 s on 4 vCPUs (Intel Xeon).", "r²SCAN single point, 6 runs: from 8 s (9 atoms, 128 k-points, light settings) to 24 s (18 atoms, 64 k-points, spin-polarised, light settings) on 4 vCPUs (AMD EPYC), summing to 90 s.", "r²SCAN single point, 3 runs (18 atoms, 64 k-points, spin-polarised, light settings): 10 to 11 s each on 16 vCPUs (AMD EPYC), summing to 31 s.", "r²SCAN relaxation (9 atoms, 320 k-points, 5 steps): 11 s on 16 vCPUs (AMD EPYC).", "r²SCAN single point with band energies, 2 runs (9 atoms, 320 k-points): 16 s (bands at 249 k-points) and 25 s (bands at 916 k-points) on 16 vCPUs (AMD EPYC).", "r²SCAN single point with band energies (9 atoms, 320 k-points, bands at 20 k-points): 16 s on 4 vCPUs (AMD EPYC).", "Together these used 30 vCPU-minutes."]}}